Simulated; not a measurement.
{"material": "amorphous Ga₀.₅Si₀.₅O₁.₀₇N₀.₄₆ on monolayer MoS₂", "family": "amorphous insulators on monolayer channels", "design": {"channel": "MoS2", "host": "Si", "guest": "Ga", "share": 0.5, "nitrogen": 0.3}, "what": "one cell of amorphous Ga₀.₅Si₀.₅O₁.₀₇N₀.₄₆", "formula": "Ga25N23O53Si25", "method": "Quenched from the melt with the learned potential PET-MAD, which also gave the vibrations, and relaxed with its cell in r²SCAN (our DFT code). The gap with vibrations is from one snapshot, so its difference from the gap at rest is noisy. A gap is at Γ. It passes over one filled level for every 20 anions, and up to as many empty ones that are spread over fewer than ten atoms. The optical permittivity is from r²SCAN in VASP.", "check_against_measurements": {"summary": "This method failed its check, against 20 barriers for holes by photoemission on MoS₂ and WS₂ of one or more layers. A change of insulator was 1.31 eV off (root mean square), where 0.5 was allowed and predicting no change gives 1.28. The values were 1.0 eV off, and the worst, one each of TiO₂ and ZnO, 2.5 eV. Three changes of channel on silica were 0.95 eV off, against 0.57. Six conduction edges by internal photoemission were from 0.4 eV too low to 1.4 eV too high. These figures are from before hydrogen was tethered to the anions in the melt. The channel's gap, which the barrier for electrons subtracts, is unchecked, as are the density, the permittivity and the bonds.", "properties": {}}, "caveats": ["By our own rule, a cell is partly crystallised if its cations' strongest Bragg peak is over half a perfect crystal's. Glassy ones have 0.15 to 0.4 of it, and some lie between.", "The hybrid's gaps of these glasses can miss those of real films by about 2 eV either way. Silica's is 9.9 eV against a measured 8.9 (Afanas'ev and Stesmans, 2000)."], "quench_ps": 14.1, "partly_crystallised": false, "density_g_cm3": 3.276, "optical_permittivity_zz": 2.825, "gap_ev": {"r2scan": 2.976, "hse06": 3.974, "dielectric_dependent_pbe0": 5.66, "dielectric_dependent_pbe0_with_vibrations": 5.489}, "cations": {"Ga": {"anions_around": 4.0, "median_bond_angstrom": 1.89}, "Si": {"anions_around": 3.96, "median_bond_angstrom": 1.652}}, "largest_force_left_ev_angstrom": 0.054, "structure_from_learned_potential": {"lattice_angstrom": [[12.257, 0.0, 0.0], [0.0, 12.257, 0.0], [0.0, 0.0, 12.257]], "sites_fractional": [["Ga", 0.1361, 0.7454, 0.6839], ["Si", 0.0198, 0.6284, 0.2275], ["O", 0.2927, 0.4124, 0.6129], ["O", 0.6188, 0.6457, 0.6941], ["Si", 0.9087, 0.4648, 0.7655], ["Ga", 0.5216, 0.9434, 0.5572], ["O", 0.6592, 0.6187, 0.9182], ["Ga", 0.482, 0.0907, 0.3834], ["Si", 0.4169, 0.3074, 0.0892], ["O", 0.7833, 0.757, 0.5878], ["N", 0.33, 0.7561, 0.4479], ["N", 0.3434, 0.0131, 0.5557], ["Si", 0.0549, 0.9377, 0.5345], ["O", 0.2323, 0.486, 0.8075], ["Ga", 0.1558, 0.4788, 0.3607], ["N", 0.2967, 0.2482, 0.1382], ["Ga", 0.5652, 0.518, 0.1579], ["O", 0.5686, 0.0446, 0.9567], ["Ga", 0.2499, 0.1089, 0.4617], ["O", 0.2381, 0.3712, 0.3102], ["O", 0.0421, 0.7011, 0.899], ["N", 0.1371, 0.6132, 0.3045], ["Si", 0.659, 0.7072, 0.5794], ["O", 0.3185, 0.7649, 0.2029], ["N", 0.3957, 0.6627, 0.6543], ["O", 0.4194, 0.006, 0.1282], ["N", 0.2629, 0.5814, 0.0092], ["Si", 0.7507, 0.329, 0.2338], ["Ga", 0.2895, 0.8815, 0.5102], ["O", 0.3418, 0.0752, 0.3382], ["O", 0.9591, 0.742, 0.2667], ["Si", 0.0565, 0.9962, 0.7688], ["O", 0.1168, 0.0253, 0.4505], ["N", 0.0994, 0.4404, 0.495], ["O", 0.9529, 0.4895, 0.6454], ["Ga", 0.6906, 0.0983, 0.8926], ["Ga", 0.5139, 0.3777, 0.8294], ["O", 0.9963, 0.9075, 0.8469], ["N", 0.2709, 0.1756, 0.7561], ["Ga", 0.2357, 0.7292, 0.327], ["O", 0.5521, 0.0623, 0.6418], ["N", 0.4, 0.3442, 0.9465], ["Ga", 0.3104, 0.0245, 0.7139], ["Si", 0.9584, 0.7815, 0.8257], ["Si", 0.9682, 0.2975, 0.1142], ["O", 0.8449, 0.3499, 0.7603], ["O", 0.1598, 0.2962, 0.8911], ["Ga", 0.3474, 0.4969, 0.919], ["O", 0.6551, 0.3818, 0.8643], ["Ga", 0.8359, 0.5003, 0.129], ["N", 0.8299, 0.7631, 0.8729], ["Si", 0.7864, 0.6345, 0.8965], ["O", 0.4977, 0.2346, 0.3934], ["O", 0.6315, 0.8182, 0.9947], ["N", 0.2413, 0.2394, 0.5294], ["N", 0.4507, 0.5125, 0.7997], ["Si", 0.5952, 0.1833, 0.6607], ["O", 0.9254, 0.5362, 0.2423], ["Si", 0.4332, 0.7031, 0.524], ["O", 0.973, 0.9605, 0.2771], ["Ga", 0.3601, 0.6734, 0.0846], ["O", 0.8233, 0.5589, 0.797], ["N", 0.7042, 0.4316, 0.1623], ["O", 0.7007, 0.2726, 0.3386], ["Ga", 0.3573, 0.8251, 0.8471], ["Ga", 0.0011, 0.5559, 0.9826], ["O", 0.5875, 0.5796, 0.2894], ["Si", 0.4678, 0.084, 0.0261], ["Ga", 0.3115, 0.2264, 0.8999], ["O", 0.4876, 0.2689, 0.6989], ["O", 0.0096, 0.9978, 0.6422], ["O", 0.1827, 0.9612, 0.764], ["O", 0.4998, 0.2006, 0.0866], ["N", 0.5469, 0.7894, 0.5489], ["O", 0.5924, 0.4221, 0.4438], ["O", 0.0544, 0.6299, 0.0992], ["N", 0.9818, 0.7568, 0.6907], ["O", 0.5668, 0.9847, 0.4198], ["N", 0.0153, 0.4718, 0.8553], ["O", 0.9852, 0.1852, 0.0516], ["N", 0.8073, 0.0142, 0.9343], ["O", 0.8682, 0.281, 0.2074], ["Si", 0.5809, 0.5508, 0.4145], ["Si", 0.1308, 0.2124, 0.7802], ["N", 0.3035, 0.8078, 0.9899], ["Si", 0.1726, 0.3511, 0.5725], ["Si", 0.1267, 0.4076, 0.8141], ["Si", 0.0399, 0.5456, 0.5662], ["O", 0.4629, 0.4085, 0.1546], ["O", 0.9688, 0.6409, 0.5066], ["O", 0.8493, 0.5938, 0.0088], ["Si", 0.497, 0.6338, 0.7479], ["Si", 0.1922, 0.2826, 0.2261], ["O", 0.2369, 0.735, 0.7941], ["O", 0.488, 0.7231, 0.8556], ["O", 0.673, 0.6145, 0.4856], ["O", 0.7971, 0.2291, 0.9327], ["O", 0.1553, 0.8531, 0.5744], ["O", 0.1367, 0.8477, 0.3339], ["O", 0.3564, 0.0984, 0.9558], ["O", 0.464, 0.5893, 0.4626], ["O", 0.1584, 0.1655, 0.2862], ["Ga", 0.3096, 0.1048, 0.1916], ["Ga", 0.1061, 0.021, 0.2795], ["O", 0.2077, 0.9938, 0.1673], ["N", 0.9606, 0.8538, 0.4744], ["Si", 0.9158, 0.7512, 0.5658], ["N", 0.1085, 0.3264, 0.6985], ["Ga", 0.3049, 0.8911, 0.1154], ["O", 0.9338, 0.4093, 0.0515], ["Ga", 0.3457, 0.2632, 0.6423], ["Ga", 0.76, 0.8757, 0.9448], ["Si", 0.6073, 0.2937, 0.4349], ["Ga", 0.9173, 0.1243, 0.9338], ["N", 0.6817, 0.187, 0.766], ["N", 0.5071, 0.634, 0.0686], ["O", 0.4104, 0.9261, 0.7596], ["O", 0.6447, 0.2412, 0.5504], ["O", 0.1503, 0.6025, 0.6266], ["Ga", 0.1911, 0.7016, 0.9411], ["N", 0.0347, 0.1229, 0.821], ["Si", 0.7462, 0.2938, 0.8278], ["O", 0.0804, 0.3312, 0.176], ["Si", 0.0001, 0.8445, 0.3366], ["Ga", 0.2986, 0.5479, 0.6804], ["Si", 0.5714, 0.7037, 0.9693]]}, "structure_after_r2scan": {"lattice_angstrom": [[12.134, -0.231, 0.044], [-0.231, 12.41, 0.15], [0.044, 0.15, 12.175]], "sites_fractional": [["Ga", 0.1457, 0.7455, 0.6775], ["Si", 0.0236, 0.6243, 0.2328], ["O", 0.2964, 0.4139, 0.608], ["O", 0.6259, 0.6448, 0.6983], ["Si", 0.9116, 0.4646, 0.7712], ["Ga", 0.5698, 0.9374, 0.5462], ["O", 0.6594, 0.6154, 0.9234], ["Ga", 0.4453, 0.089, 0.4425], ["Si", 0.4116, 0.3079, 0.0882], ["O", 0.7923, 0.7487, 0.5898], ["N", 0.3392, 0.7744, 0.4491], ["N", 0.3271, 0.039, 0.547], ["Si", 0.0549, 0.9351, 0.5347], ["O", 0.2342, 0.486, 0.8056], ["Ga", 0.1594, 0.4775, 0.3579], ["N", 0.2894, 0.245, 0.1375], ["Ga", 0.5626, 0.5178, 0.1571], ["O", 0.5737, 0.0455, 0.9677], ["Ga", 0.2217, 0.1274, 0.4451], ["O", 0.2336, 0.3707, 0.3037], ["O", 0.0459, 0.6969, 0.8998], ["N", 0.1425, 0.6147, 0.3096], ["Si", 0.6677, 0.6996, 0.5804], ["O", 0.3174, 0.769, 0.2006], ["N", 0.4045, 0.6627, 0.6496], ["O", 0.4163, 0.0087, 0.1263], ["N", 0.2637, 0.5826, 0.0066], ["Si", 0.7272, 0.3226, 0.2317], ["Ga", 0.2978, 0.8993, 0.5062], ["O", 0.3327, 0.0865, 0.3399], ["O", 0.9618, 0.7341, 0.2691], ["Si", 0.0595, 0.9944, 0.7699], ["O", 0.104, 0.0244, 0.4438], ["N", 0.099, 0.4436, 0.4947], ["O", 0.9597, 0.4953, 0.652], ["Ga", 0.6949, 0.0932, 0.8934], ["Ga", 0.5151, 0.3799, 0.8286], ["O", 0.0015, 0.9012, 0.8487], ["N", 0.2726, 0.1821, 0.749], ["Ga", 0.2398, 0.7352, 0.3317], ["O", 0.5646, 0.0633, 0.6249], ["N", 0.3986, 0.3469, 0.9459], ["Ga", 0.3115, 0.0347, 0.7082], ["Si", 0.9652, 0.7763, 0.8255], ["Si", 0.9533, 0.2904, 0.1202], ["O", 0.846, 0.3502, 0.7611], ["O", 0.1615, 0.2928, 0.8911], ["Ga", 0.3478, 0.4977, 0.9201], ["O", 0.6557, 0.3739, 0.8664], ["Ga", 0.8358, 0.496, 0.1367], ["N", 0.8341, 0.7573, 0.8722], ["Si", 0.789, 0.6295, 0.9014], ["O", 0.4703, 0.2355, 0.4584], ["O", 0.6352, 0.816, 0.9886], ["N", 0.2278, 0.2463, 0.5261], ["N", 0.4538, 0.5125, 0.7991], ["Si", 0.6005, 0.1852, 0.6583], ["O", 0.9282, 0.5291, 0.2503], ["Si", 0.4402, 0.7121, 0.5197], ["O", 0.9707, 0.9482, 0.2689], ["Ga", 0.3588, 0.6772, 0.085], ["O", 0.8258, 0.5542, 0.8039], ["N", 0.6967, 0.4301, 0.1597], ["O", 0.6587, 0.271, 0.3332], ["Ga", 0.3631, 0.8316, 0.8417], ["Ga", 0.0049, 0.5517, 0.9876], ["O", 0.5965, 0.5775, 0.2873], ["Si", 0.4693, 0.0891, 0.0261], ["Ga", 0.3153, 0.228, 0.8923], ["O", 0.49, 0.2633, 0.6951], ["O", 0.0109, 0.9922, 0.6431], ["O", 0.1868, 0.965, 0.7646], ["O", 0.4956, 0.205, 0.087], ["N", 0.5659, 0.7882, 0.5449], ["O", 0.5736, 0.4248, 0.4479], ["O", 0.0583, 0.6254, 0.1034], ["N", 0.9909, 0.7527, 0.6903], ["O", 0.5478, 0.9948, 0.4133], ["N", 0.0177, 0.4674, 0.8626], ["O", 0.9747, 0.1817, 0.0577], ["N", 0.8117, 0.0093, 0.9268], ["O", 0.8445, 0.2715, 0.2098], ["Si", 0.5777, 0.5525, 0.4134], ["Si", 0.1335, 0.2135, 0.7773], ["N", 0.3084, 0.8098, 0.9867], ["Si", 0.1695, 0.3553, 0.5738], ["Si", 0.1271, 0.4051, 0.8172], ["Si", 0.0457, 0.5473, 0.5643], ["O", 0.4565, 0.4076, 0.1557], ["O", 0.9736, 0.6394, 0.5048], ["O", 0.8525, 0.5898, 0.0138], ["Si", 0.5006, 0.6344, 0.7478], ["Si", 0.1844, 0.2794, 0.2249], ["O", 0.2444, 0.7383, 0.7892], ["O", 0.4911, 0.7229, 0.8527], ["O", 0.6733, 0.6074, 0.4892], ["O", 0.7973, 0.2229, 0.9334], ["O", 0.162, 0.8602, 0.5719], ["O", 0.1396, 0.8481, 0.3327], ["O", 0.3645, 0.1025, 0.946], ["O", 0.4624, 0.6037, 0.4505], ["O", 0.1463, 0.1647, 0.2929], ["Ga", 0.3154, 0.1049, 0.1921], ["Ga", 0.1018, 0.0183, 0.2725], ["O", 0.2062, 0.9967, 0.1633], ["N", 0.9633, 0.8482, 0.4738], ["Si", 0.9242, 0.7448, 0.5663], ["N", 0.1059, 0.3289, 0.701], ["Ga", 0.3021, 0.894, 0.1112], ["O", 0.9261, 0.4038, 0.0586], ["Ga", 0.3517, 0.265, 0.6213], ["Ga", 0.7683, 0.8706, 0.9387], ["Si", 0.59, 0.2981, 0.448], ["Ga", 0.92, 0.1222, 0.9325], ["N", 0.6827, 0.1834, 0.7667], ["N", 0.5044, 0.6335, 0.0695], ["O", 0.4105, 0.9317, 0.7448], ["O", 0.6577, 0.2542, 0.5536], ["O", 0.1595, 0.6065, 0.6194], ["Ga", 0.1964, 0.7005, 0.9359], ["N", 0.038, 0.1189, 0.8204], ["Si", 0.7463, 0.2896, 0.8293], ["O", 0.0674, 0.3222, 0.1828], ["Si", 0.0022, 0.838, 0.3353], ["Ga", 0.3039, 0.5461, 0.6754], ["Si", 0.5728, 0.7017, 0.9682]]}, "run_times": ["r²SCAN and HSE06 on the channel in our DFT code, 2 runs (3 to 12 atoms): 8 to 30 s each on 16 vCPUs (AMD EPYC, Intel Xeon).", "melt, quench and vibrations of the glass with PET-MAD, 6 runs (126 atoms): 2,041 to 3,072 s each on 4 vCPUs (AMD EPYC).", "r²SCAN relaxation of the glass in our DFT code, 6 runs (126 atoms): 145 to 223 s each on 16 vCPUs (AMD EPYC).", "levels of the glass in our DFT code, once with HSE06 and twice with dielectric-dependent PBE0, 6 runs (126 atoms): 369 to 1,123 s each on 16 vCPUs (AMD EPYC, Intel Xeon).", "melt and quench of the film with PET-MAD, 16 runs (148 atoms): 1,185 to 3,159 s each on 4 vCPUs (AMD EPYC, Intel Xeon).", "relaxation of the sheet on the film with PET-MAD and D3, 16 runs (184 atoms): 229 to 668 s each on 4 vCPUs (AMD EPYC, Intel Xeon).", "r²SCAN+rVV10 relaxation of the stack in our DFT code, 16 runs (184 atoms): 61 to 153 s each on 16 vCPUs (AMD EPYC)."]}